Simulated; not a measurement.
{"formula": "Rb2CoO3", "space_group": "Cmce", "property": "relaxed structure and formation energy", "method": {"name": "r²SCAN+U (U = 2.3 eV on Co)", "program": "dft", "known_error": "On oxides and halides with a U in our tests, it missed measured formation enthalpies by 0.03 eV per atom and volumes by 1% on average. Its competing phases and elements may have used any of our builds. Put on one zero, their energies agreed within 0.13 meV per atom in nine of ten, but about one magnetic run in fifty ended in another state."}, "notes": ["A learned potential took the relaxation's first steps, and DFT finished it. No distortion of lower symmetry was looked for, except any that an order of spins or orbitals brings, so the crystal may be unstable against one.", "The hull is built from a list of measured and predicted phases of these elements, in the same method. Most of those were relaxed by a learned potential and then loosely by DFT, which in a few left the potential's cell as it was.", "The energies of the metals with a U, and of O₂, F₂ and Cl₂, each have a shift that is fitted to measured formation enthalpies.", "A label such as Rb1 counts that element's sites, in the structure's order.", "The formation energy is relative to bcc Rb, Co's fitted energy and O₂'s fitted energy.", "Its gap is called direct or indirect in the zone of the magnetic cell, which is twice as large as the crystal's primitive cell and folds its bands.", "In our tests on oxides, the gap in r²SCAN with a U missed measured ones by 0.5 eV on average, and was about as often too wide as too narrow.", "r²SCAN+U can choose the wrong magnetic order, or give one to a crystal that really has none."], "values": {"formation_energy_eV_per_atom": -1.4, "energy_above_hull_meV_per_atom": 0, "band_gap_eV": 1.81, "gap_is_direct": true, "least_direct_gap_eV": 1.81, "density_g_per_cm3": 4.06, "volume_Å3_per_atom": 18.96, "magnetic_order": "antiferromagnetic", "kind_of_order_is_decided_in_this_method": true, "net_moment_μB_per_formula_unit": 0.0, "dimensions_of_bonding": 3, "is_polar": false, "nearest_neighbours_Å": {"Co–O": 1.75, "Rb–O": 2.86}, "neighbours": {"Rb1": "7 O at 2.86 to 3.26 Å", "Rb2": "7 O at 2.86 to 2.95 Å", "Co": "4 O (1 at 1.75, 1 at 1.76 and 2 at 1.83 Å) [CoO₄ tetrahedron, angles 106 to 113°]", "O1": "2 Co at 1.83 Å (158° apart) and 4 Rb (2 at 2.93 and 2 at 3.26 Å)", "O2": "1 Co at 1.76 Å and 5 Rb at 2.86 to 2.96 Å", "O3": "1 Co at 1.75 Å and 5 Rb (1 at 2.86, 3 at 2.95 and 1 at 2.99 Å)"}, "shortest_distances_of_other_pairs_Å": {"Rb–Co": 3.31, "Co–Co": 3.59, "Rb–Rb": 3.71}, "lowest_mixture_of_other_formulas": [{"formula": "Rb6Co2O7", "space_group": "P2_1/c", "share_of_atoms": 0.714, "formation_energy_eV_per_atom": -1.422, "structure_is_from": "the Materials Project"}, {"formula": "RbCo2O4", "space_group": "Pmmn", "share_of_atoms": 0.25, "formation_energy_eV_per_atom": -1.322, "structure_is_by_analogy": true}, {"formula": "RbO2", "space_group": "I4/mmm", "share_of_atoms": 0.036, "formation_energy_eV_per_atom": -1.022, "structure_is_from": "the Materials Project"}], "energy_above_that_mixture_meV_per_atom": -18}, "structure": {"cell": {"a": 5.846, "b": 11.825, "c": 13.163}, "sites": [["Rb", "8f", 0, 0.0587, 0.1405], ["Rb", "8f", 0, 0.1363, 0.5751], ["Co", "8f", 0, 0.2432, 0.3293], ["O", "8e", 0.25, 0.2733, 0.25], ["O", "8f", 0, 0.0988, 0.3606], ["O", "8f", 0, 0.1682, 0.9356]], "relaxed_in": "r²SCAN+U (U = 2.3 eV on Co)", "before_relaxation": {"source": "a calculated one from the Materials Cloud three-dimensional crystals database, as copied in the data set Massive Atomic Diversity", "space_group": "Cmce", "cell": {"a": 5.786, "b": 11.826, "c": 13.025}, "sites": [["Rb", "8f", 0, 0.0595, 0.1401], ["Rb", "8f", 0, 0.1381, 0.578], ["Co", "8f", 0, 0.2406, 0.3316], ["O", "8e", 0.25, 0.2728, 0.25], ["O", "8f", 0, 0.0967, 0.362], ["O", "8f", 0, 0.1658, 0.9359]]}}, "notes_on_the_results": {"notes": ["Through its 4 O, Co shares corners with 2 Co (Co–O–Co 158°). That count leaves out Rb.", "Another structure of this formula, one from our own calculations in space group Cmcm, lies 26 meV per atom above the crystal.", "The relaxed crystal is itself among the listed phases, one from Alexandria.", "Occupations of the d shells' natural orbitals, out of 1 for each spin, with U = 2.3 eV on Co: Co, majority 0.99 × 3, 0.98 × 2 and minority 0.45, 0.42 × 2, 0.39, 0.31."]}, "run_times": {"relaxation_and_ground_state": ["The learned potential PET-OMat, first guess at the structure, which DFT may not use (24 atoms): 8 s on 4 vCPUs (Intel Xeon).", "r²SCAN+U single point, 2 runs (24 atoms, 24 k-points, spin-polarised): 29 to 36 s each on 4 vCPUs (AMD EPYC).", "r²SCAN+U single point, 24 runs (spin-polarised): from 12 s (24 atoms, 48 k-points, light settings) to 60 s (48 atoms, 54 k-points, light settings) on 16 vCPUs (AMD EPYC), summing to 11 min.", "r²SCAN+U relaxation, 2 runs (spin-polarised): 26 s (24 atoms, 48 k-points, 7 steps) and 43 s (48 atoms, 12 k-points, 6 steps) on 16 vCPUs (AMD EPYC).", "r²SCAN+U single point (24 atoms, 48 k-points, light settings): 26 s on 4 vCPUs (AMD EPYC).", "r²SCAN+U single point with band energies, 3 runs (48 atoms, 60 k-points, spin-polarised): from 51 s (bands at 10 k-points) to 1.7 min (bands at 52 k-points) on 16 vCPUs (AMD EPYC), summing to 4.0 min.", "Together these used 4.4 vCPU-hours."]}}